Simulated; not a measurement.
{"formula": "Ba2Ca2BiPO", "space_group": "I4mm", "property": "Seebeck coefficient against doping and temperature", "of": {"carriers": "holes"}, "method": {"name": "Boltzmann equation at a constant relaxation time, on r²SCAN's bands with spin–orbit coupling and without rVV10", "program": "The DFT code and BoltzTraP2 26.3.1", "known_error": "In our tests on 18 doped crystals with gaps under 1 eV in r²SCAN, it missed 76 measured coefficients by 24 μV/K in the median, and nine in ten by under 100. Our checks add no k-points between the lines that a note describes, so a value can occasionally be off by several times what they show, above all where many bands cross near an edge, as in a supercell."}, "notes": ["The undoped values hang on the gap, and the coefficient above all on the assumption that electrons and holes have the same relaxation time.", "Each mass is that of one parabolic band with as many holes and the same conductivity or Seebeck coefficient. Those are of the holes alone, and count the undoped crystal's own among them.", "While one sign of carrier conducts, the coefficient depends on how the relaxation time changes with energy, and not on its length. The second set of values has scattering in proportion to the density of states, which in doped crystals missed measurements by more, nearly always falling short, and sometimes had the wrong sign.", "The highest power factor is sought among the dopings of 10¹⁷ to 10²¹ per cm³ that give the coefficient the carriers' own sign, and leave the Fermi level within 0.5 eV of the gap.", "Doping only moves the Fermi level in the static crystal's bands, which is crude at 10²¹ per cm³. Phonon drag and polarons are left out, and whether the crystal can be so doped or so heated isn't calculated.", "The remaining notes are on the crystal's structure and ground state.", "The ground state's two gaps alone don't show whether spin–orbit coupling has inverted the bands.", "Without spin–orbit coupling, the gap in r²SCAN+rVV10 of a compound of Pb, Bi or Po can be far wider than the real one, as it is in PbTe and Bi₂Te₃.", "With spin–orbit coupling a gap in r²SCAN+rVV10 is usually too narrow, unless the bands are inverted, so it needn't be nearer the real one than the gap without."], "caution": "Some of these results are doubtful; see the notes after them.", "structure": {"cell": {"a": 4.769, "c": 17.398}, "sites": [["Ba", "2a", 0, 0, 0], ["Ba", "2a", 0, 0, 0.3401], ["Ca", "4b", 0, 0.5, 0.1563], ["Bi", "2a", 0, 0, 0.7905], ["P", "2a", 0, 0, 0.5407], ["O", "2a", 0, 0, 0.1526]], "relaxed_in": "r²SCAN+rVV10", "starting_structure": "a calculated one from the Open Quantum Materials Database"}, "values": {"net_doping_per_cm3": [1e+18, 1e+19, 1e+20, 1e+21], "seebeck_coefficient_microvolt_per_K": {"300 K": [351, 187, 59, null], "600 K": [48, 228, 108, null], "900 K": [5, 99, 142, null]}, "seebeck_coefficient_with_scattering_by_density_of_states_microvolt_per_K": {"300 K": [266, 114, 32, null], "600 K": [-48, 133, 63, null], "900 K": [-44, 15, 83, null]}, "seebeck_coefficient_by_axis_microvolt_per_K": {"a": {"300 K": [352, 188, 59, null], "600 K": [55, 231, 109, null], "900 K": [10, 104, 142, null]}, "c": {"300 K": [280, 130, -42, null], "600 K": [-226, 13, -5, null], "900 K": [-198, -175, null, null]}}, "conductivity_over_relaxation_time_1e18_per_ohm_m_s": {"300 K": [0.13, 1.1, 7.6, null], "600 K": [0.49, 0.98, 6.9, null], "900 K": [1.5, 1.6, 6.2, null]}, "conductivity_over_relaxation_time_by_axis_1e18_per_ohm_m_s": {"a": {"300 K": [0.19, 1.7, 11, null], "600 K": [0.71, 1.5, 10, null], "900 K": [2.2, 2.4, 9.2, null]}, "c": {"300 K": [0.0057, 0.043, 0.071, null], "600 K": [0.036, 0.03, 0.065, null], "900 K": [0.1, 0.075, 0.064, null]}}, "undoped_seebeck_coefficient_microvolt_per_K": {"300 K": -18, "600 K": -9, "900 K": -7}, "undoped_seebeck_coefficient_with_scattering_by_density_of_states_microvolt_per_K": {"300 K": -145, "600 K": -83, "900 K": -50}, "undoped_seebeck_coefficient_by_axis_microvolt_per_K": {"a": {"300 K": -9, "600 K": -2, "900 K": -2}, "c": {"300 K": -285, "600 K": -244, "900 K": -198}}, "undoped_conductivity_over_relaxation_time_1e18_per_ohm_m_s": {"300 K": 0.03, "600 K": 0.48, "900 K": 1.5}, "undoped_conductivity_over_relaxation_time_by_axis_1e18_per_ohm_m_s": {"a": {"300 K": 0.044, "600 K": 0.7, "900 K": 2.2}, "c": {"300 K": 0.0028, "600 K": 0.041, "900 K": 0.1}}, "undoped_carriers_of_each_sign_per_cm3": {"300 K": 1.1e+17, "600 K": 2.4e+18, "900 K": 9.6e+18}, "fermi_level_below_the_valence_band_top_eV": {"300 K": [-0.04, 0.03, 0.15, null], "600 K": [-0.1, -0.03, 0.13, null], "900 K": [-0.11, -0.07, 0.1, null]}, "conductivity_mass_in_electron_masses": {"300 K": [0.23, 0.25, 0.37, null], "600 K": [0.31, 0.32, 0.41, null], "900 K": [0.39, 0.4, 0.46, null]}, "seebeck_mass_in_electron_masses": {"300 K": [0.37, 0.4, 0.43, null], "600 K": [0.42, 0.42, 0.43, null], "900 K": [0.43, 0.43, 0.43, null]}, "highest_power_factor_over_relaxation_time_1e10_W_per_m_K2_s": {"300 K": 4.3, "600 K": 9.1, "900 K": 12}, "doping_at_that_power_factor_per_cm3": {"300 K": 2e+19, "600 K": 5e+19, "900 K": 1e+20}, "seebeck_coefficient_at_that_power_factor_microvolt_per_K": {"300 K": 139, "600 K": 155, "900 K": 142}, "gap_of_these_bands_eV": 0.19}, "ground_state": {"method": "r²SCAN+rVV10", "program": "dft", "energy_above_hull_meV_per_atom": 21, "magnetic_order": "none"}, "notes_on_the_results": {"notes": ["The undoped crystal's own electrons and holes change the coefficient by 10 μV/K or more up to 10¹⁸ per cm³ at 300 K, up to 10¹⁹ at 600 K and up to 10¹⁹ at 900 K, and the second set's often at heavier doping and lower temperature too. Those values hang on the gap, and on giving electrons and holes the same relaxation time. r²SCAN usually makes a gap too narrow. HSE06 gives these bands a gap of 0.37 eV.", "The bands have a gap of 0.19 eV, against a gap of 0.63 eV without spin–orbit coupling.", "Within 0.3 eV of their top, the valence bands have maxima at the zone-boundary point k = (0, 0, 1) (one valley). Here k is in the reciprocal axes of the conventional cell. Valleys with a barrier of under 15 meV between them count as one. Where two bands cross, the interpolation can make the crossing look like a valley.", "The sums count the calculated bands' states within 1.2 eV of the band edges, with BoltzTraP2's limit on the Fermi function's argument (fd._FD_XMAX) set to 60. For the second set, our script finds the mean squared velocity at each energy in bins of 0.005 meV, on up to eight randomly shifted k-meshes.", "BoltzTraP2 interpolated the bands from 161 k-points that symmetry leaves distinct, and misses further points near the edges by about 1 meV. The crystal's lattice planes lie up to 8.7 Å apart, so each k-point near a band edge was put on a line of 12 across the zone, at right angles to those planes. As a check, the sums were repeated with lines of half as many, and with a Fourier series that is smoother from one line to the next, and on a coarser mesh of the interpolated bands, each time with other random shifts. That changes the given tables of Seebeck coefficients and conductivities by 5% or less, with a coefficient's size taken as at least 86 μV/K and at most 500. Any that it changes by over 5%, or doesn't give, is null, as is an axis's coefficient wherever its conductivity is. So is any mass or power factor that rests on one, or itself changes by over 10%, or whose best doping isn't settled.", "A Seebeck coefficient is also null where the Fermi level would lie over 0.5 eV beyond the gap, which wasn't calculated.", "The values without an axis are for grains of all orientations side by side. It can conduct under 5% as well along c as it does at best, so the coefficient there is of little use, and a few carriers of the other sign can set it."]}, "run_times": {"this_property": ["r²SCAN single point, 2 runs (7 atoms): 8 s (75 k-points) and 14 s (243 k-points) on 4 vCPUs (AMD EPYC).", "r²SCAN single point with band energies, 6 runs (7 atoms, 147 k-points): from 11 s (bands at 6 k-points) to 19 s (bands at 66 k-points) on 4 vCPUs (AMD EPYC), summing to 79 s.", "r²SCAN+SOC single point with band energies, 4 runs (7 atoms, 100 k-points): from 16 s (bands at 35 k-points) to 55 s (bands at 43 k-points) on 16 vCPUs (Intel Xeon), summing to 1.8 min.", "r²SCAN+SOC single point with band energies (7 atoms, 100 k-points, bands at 64 k-points): 2.1 min on 4 vCPUs (Intel Xeon).", "BoltzTraP2, band interpolation and Boltzmann transport, 4 runs (7 atoms, 12 bands): from 37 s to 85 s (both of those: 161 irreducible k-points) on 4 vCPUs (AMD EPYC), summing to 3.9 min.", "BoltzTraP2, band interpolation and search for valleys (7 atoms, 12 bands, 103 irreducible k-points): 5 s on 4 vCPUs (Intel Xeon).", "Together these used 59 vCPU-minutes."]}}